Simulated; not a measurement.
{"material": "amorphous SiO₂/largely crystalline HfO₂ with an oxide layer of 75% Ti and 25% Mg", "family": "dipole layers between amorphous silica and largely crystalline hafnia", "design": {"dopant": "Mg", "codopant": "Ti", "share": 75}, "added_cations_1e14_per_cm2": {"Mg": 1.81, "Ti": 5.44}, "method": "Learned potentials made this structure. NEP89 quenched the two films, and PET-MAD relaxed them, and then, with every mass set to 25 u, melted the middle of the stack at 5000 K, held it at 3200 K for 4.5 ps, cooled it to 1400 K in 9 ps and then to 100 K, and relaxed it. r²SCAN at 500 eV (PAW, Γ point, dipole correction) then relaxed it for up to 12 steps, towards 0.12 eV/Å. Atoms tagged 0 stayed where the potentials put them, and those tagged 2 moved as one body. The undoped stacks' and crystalline oxides' values were calculated beforehand in the DFT code, with the same PAW files. A threshold shift is the vacuum step of a blank, which is the same stack with a layer of HfO₂, less this stack's.", "check_against_measurements": "This method missed its check: for six elements, differences between mean shifts were 0.32 V off, where 0.25 was allowed and predicting no change gives 0.44. That supports a large change's direction, and not its size. The other quantities are unchecked. Measured with Ti alone, in other stacks: about +0.25 V for 1 nm of its oxide (Maeng et al., Applied Physics Letters 96, 082905, 2010).", "limits": "There is no silicon channel, gate metal or fixed charge, and the layer was put at the interface by hand. The potentials have no explicit long-range electrostatics. PET-MAD's energies favour large dipoles more than r²SCAN's do, so it probably exaggerates differences between layers. The slab's free faces can set its gap. The melt's height is fixed by an assumed volume for each oxide, which the added thickness mostly repeats.", "note": "This is one small glass. Its step scatters from glass to glass by 0.6 to 1.2 V, depending on the layer, so only the mean of many is a prediction. A state's shares are as the DFT code divides it among the atoms, and another division would give other shares.", "zero_of_the_shifts": "The blank only adds HfO₂ to HfO₂, which should shift nothing, yet its vacuum step lies 0.26 ± 0.05 V from that of the stack with no layer, for an unknown cause. So the zero of these shifts is unsure by about that much, and those from the blank were mostly more negative than the measured ones. This layer's mean shift is negative from the blank and positive from the stack with no layer, so the calculation doesn't show which way it moves a threshold.", "threshold_shift_of_all_cells_V": {"mean": -0.209, "standard_error": 0.064, "cells": 125, "mean_from_the_stack_with_no_layer": 0.057}, "r2SCAN": {"vacuum_step_hafnia_less_silica_eV": -0.828, "slab_gap_eV": 2.975, "highest_filled_state_shares": {"O": 0.94, "Si": 0.04, "Hf": 0.01, "Ti": 0.01, "Mg": 0.01}, "lowest_empty_state_shares": {"O": 0.21, "Si": 0.01, "Hf": 0.0, "Ti": 0.78, "Mg": 0.0}, "threshold_shift_V": 0.094, "largest_force_left_eV_per_angstrom": 0.095, "dopants": {"Mg": {"effective_coordination_number": 3.79, "oxygen_bond_angstrom": 1.968, "share_of_its_oxygens_on_Si": 0.5, "share_of_its_oxygens_on_Hf": 0.38}, "Ti": {"effective_coordination_number": 4.07, "oxygen_bond_angstrom": 1.85, "share_of_its_oxygens_on_Si": 0.39, "share_of_its_oxygens_on_Hf": 0.43}}, "Si_O_Si_bridges": 43, "oxygens_on_one_Si": 10, "O_O_bonds": 0}, "structure_from_the_learned_potentials": {"cell_angstrom": [10.5, 10.5, 29.0], "elements": "O O Si O O O O O O O Si O O O Si Si O O Si Si O O Si Si O O Si O Si Si O Si Si Si Si Si O Si Si O Si O Si O O O O O Si O O O O O O Si O O O O O O O Si O O Si O O O O O O Hf Hf Hf O O O Hf O O O O O Hf O O O Hf Hf Hf O O O Hf O O O O O Hf O O O O O O O Hf O O O O Hf O Hf O O Hf Hf O O O Hf O O O O O Hf O Hf Hf Hf Hf O Hf O O O Hf O Hf O O Ti Ti O O O O O Ti Ti Ti O O O Mg O Ti O O O Mg", "tags": "1010001011010010111101101000001110001111111110101111000010000010000101112211222121112211111212222121121221212212111112122111222222211112111222211111111111111111111111", "positions_angstrom": [[8.468, 8.758, 10.168], [10.096, 2.97, 6.217], [1.298, 9.626, 11.344], [10.276, 7.886, 8.34], [8.275, 9.634, 7.697], [0.673, 5.413, 7.458], [8.651, 5.171, 10.398], [6.567, 9.819, 5.552], [1.143, 6.346, 9.893], [1.968, 9.342, 17.798], [7.968, 6.648, 6.566], [0.108, 6.848, 13.084], [10.433, 0.871, 7.761], [6.603, 4.826, 8.558], [9.34, 7.533, 13.839], [10.237, 1.318, 6.207], [4.508, 4.051, 13.022], [8.203, 2.22, 13.506], [7.126, 0.977, 13.043], [2.114, 5.332, 10.658], [8.426, 7.992, 5.71], [7.542, 7.583, 16.299], [4.388, 2.47, 12.581], [3.906, 7.888, 8.116], [3.454, 6.098, 11.178], [9.047, 0.356, 5.582], [1.273, 0.52, 8.592], [5.052, 3.951, 6.736], [8.095, 9.594, 6.084], [8.754, 8.41, 8.648], [3.548, 2.322, 11.234], [3.724, 7.733, 11.165], [3.094, 2.688, 9.751], [2.573, 0.771, 6.052], [4.541, 2.48, 7.187], [5.128, 10.182, 6.217], [1.129, 9.931, 9.762], [9.668, 2.765, 12.954], [8.708, 9.285, 11.666], [8.286, 8.154, 12.748], [7.077, 4.724, 10.096], [4.856, 7.649, 12.323], [0.622, 5.311, 13.255], [2.632, 4.22, 9.637], [1.322, 4.738, 11.899], [2.347, 10.496, 7.488], [2.303, 8.381, 11.56], [4.578, 6.407, 7.967], [9.058, 3.577, 10.142], [9.824, 2.752, 11.307], [6.184, 5.367, 11.265], [7.47, 3.116, 10.219], [7.896, 7.128, 8.135], [5.435, 1.147, 6.899], [3.135, 2.264, 6.391], [9.962, 4.317, 7.179], [7.905, 0.171, 11.849], [4.354, 2.448, 8.794], [2.32, 7.533, 7.877], [6.473, 6.124, 6.209], [8.878, 5.3, 6.456], [1.109, 0.936, 5.372], [4.132, 8.303, 9.692], [0.96, 6.769, 8.352], [9.624, 3.639, 8.626], [4.681, 8.892, 7.102], [5.628, 5.337, 7.359], [1.801, 1.855, 9.308], [3.78, 10.468, 5.293], [9.612, 8.776, 14.88], [9.888, 4.274, 13.459], [1.999, 0.276, 12.222], [5.717, 5.734, 21.696], [6.972, 2.232, 23.278], [8.547, 4.036, 18.317], [5.908, 2.271, 19.563], [8.44, 5.736, 21.883], [5.718, 2.233, 21.696], [5.68, 0.483, 23.653], [3.388, 7.526, 18.306], [5.678, 7.489, 23.652], [0.319, 1.886, 13.665], [8.205, 4.059, 16.139], [1.796, 4.014, 19.742], [0.425, 3.985, 23.644], [9.556, 7.484, 22.171], [7.055, 0.594, 19.799], [9.792, 7.564, 19.97], [9.766, 2.321, 18.16], [3.25, 0.496, 18.456], [8.505, 0.582, 18.317], [6.974, 9.231, 23.278], [7.401, 9.338, 18.104], [3.192, 2.235, 21.892], [5.72, 9.229, 21.694], [9.555, 3.984, 22.17], [0.426, 0.484, 23.645], [9.91, 9.158, 17.784], [8.442, 9.233, 21.884], [4.564, 3.925, 20.045], [7.25, 2.287, 17.857], [4.304, 7.487, 22.182], [5.976, 5.784, 14.383], [8.121, 7.482, 23.701], [2.867, 3.984, 23.704], [4.588, 7.536, 20.038], [5.679, 3.987, 23.653], [3.511, 7.157, 16.259], [8.119, 3.984, 23.696], [1.717, 9.233, 23.278], [9.705, 5.778, 18.099], [0.425, 7.484, 23.645], [1.836, 0.419, 19.873], [7.099, 3.986, 19.759], [5.915, 5.709, 19.588], [2.052, 2.141, 18.024], [0.694, 2.249, 19.562], [0.468, 5.728, 21.688], [7.059, 7.446, 19.732], [1.718, 5.732, 23.276], [6.974, 5.734, 23.278], [1.845, 7.524, 19.696], [4.544, 0.491, 20.059], [1.958, 5.742, 17.918], [9.555, 0.485, 22.172], [3.19, 9.237, 21.892], [2.866, 0.485, 23.707], [3.19, 5.736, 21.89], [0.465, 2.232, 21.69], [8.121, 0.483, 23.699], [4.306, 0.485, 22.183], [9.819, 0.395, 19.948], [8.389, 7.473, 18.237], [0.663, 9.211, 19.532], [5.955, 9.277, 19.582], [4.306, 3.987, 22.181], [9.81, 4.042, 20.033], [3.271, 3.911, 18.317], [7.196, 5.679, 17.841], [0.467, 9.23, 21.69], [8.438, 2.234, 21.884], [1.719, 2.234, 23.276], [2.864, 7.484, 23.705], [0.638, 5.772, 19.546], [3.469, 1.952, 13.865], [3.223, 4.254, 16.312], [7.53, 2.321, 15.86], [0.596, 9.001, 16.212], [8.462, 0.696, 16.288], [5.795, 1.713, 12.444], [4.464, 5.715, 18.265], [1.758, 5.286, 14.371], [6.84, 0.072, 14.29], [7.347, 5.855, 15.688], [2.294, 5.926, 16.042], [1.842, 0.952, 13.868], [4.518, 2.174, 18.096], [5.932, 2.628, 15.389], [4.521, 9.294, 18.127], [7.784, 9.482, 15.559], [8.642, 6.249, 14.53], [5.229, 5.825, 12.716], [10.304, 9.465, 11.911], [0.902, 7.332, 16.061], [1.58, 10.236, 15.146], [4.292, 3.491, 14.994]]}, "structure_after_r2SCAN": {"cell_angstrom": [10.5, 10.5, 29.0], "elements": "O O Si O O O O O O O Si O O O Si Si O O Si Si O O Si Si O O Si O Si Si O Si Si Si Si Si O Si Si O Si O Si O O O O O Si O O O O O O Si O O O O O O O Si O O Si O O O O O O Hf Hf Hf O O O Hf O O O O O Hf O O O Hf Hf Hf O O O Hf O O O O O Hf O O O O O O O Hf O O O O Hf O Hf O O Hf Hf O O O Hf O O O O O Hf O Hf Hf Hf Hf O Hf O O O Hf O Hf O O Ti Ti O O O O O Ti Ti Ti O O O Mg O Ti O O O Mg", "tags": "1010001011010010111101101000001110001111111110101111000010000010000101112211222121112211111212222121121221212212111112122111222222211112111222211111111111111111111111", "positions_angstrom": [[8.456, 8.812, 10.156], [10.096, 2.97, 6.217], [1.273, 9.672, 11.328], [10.276, 7.886, 8.34], [8.275, 9.634, 7.697], [0.673, 5.413, 7.458], [8.652, 5.24, 10.359], [6.567, 9.819, 5.552], [1.118, 6.359, 9.892], [1.837, 9.699, 17.766], [7.968, 6.648, 6.566], [0.054, 7.019, 13.045], [10.433, 0.871, 7.761], [6.603, 4.826, 8.558], [9.324, 7.749, 13.834], [10.237, 1.318, 6.207], [4.489, 4.21, 13.06], [8.208, 2.371, 13.457], [7.13, 1.135, 12.992], [2.105, 5.363, 10.656], [8.426, 7.992, 5.71], [7.477, 7.914, 16.272], [4.398, 2.63, 12.601], [3.906, 7.888, 8.116], [3.455, 6.148, 11.113], [9.047, 0.356, 5.582], [1.273, 0.52, 8.592], [5.052, 3.951, 6.736], [8.095, 9.594, 6.084], [8.754, 8.41, 8.648], [3.552, 2.457, 11.26], [3.683, 7.781, 11.142], [3.094, 2.715, 9.755], [2.573, 0.771, 6.052], [4.541, 2.48, 7.187], [5.128, 10.182, 6.217], [1.104, 9.918, 9.739], [9.679, 2.92, 12.947], [8.678, 9.402, 11.638], [8.237, 8.293, 12.734], [7.078, 4.776, 10.097], [4.803, 7.736, 12.31], [0.589, 5.492, 13.247], [2.584, 4.235, 9.629], [1.329, 4.851, 11.942], [2.347, 10.496, 7.488], [2.26, 8.412, 11.556], [4.578, 6.407, 7.967], [9.058, 3.645, 10.138], [9.866, 2.882, 11.308], [6.174, 5.441, 11.239], [7.481, 3.174, 10.246], [7.896, 7.128, 8.135], [5.435, 1.147, 6.899], [3.135, 2.264, 6.391], [9.962, 4.317, 7.179], [7.903, 0.312, 11.793], [4.354, 2.448, 8.794], [2.32, 7.533, 7.877], [6.473, 6.124, 6.209], [8.878, 5.3, 6.456], [1.109, 0.936, 5.372], [4.115, 8.348, 9.677], [0.96, 6.769, 8.352], [9.624, 3.639, 8.626], [4.681, 8.892, 7.102], [5.628, 5.337, 7.359], [1.828, 1.832, 9.332], [3.78, 10.468, 5.293], [9.578, 9.043, 14.819], [9.869, 4.433, 13.47], [2.001, 0.347, 12.155], [5.567, 6.12, 21.666], [6.822, 2.618, 23.247], [8.414, 4.399, 18.316], [5.768, 2.635, 19.536], [8.29, 6.122, 21.852], [5.568, 2.619, 21.665], [5.53, 0.87, 23.622], [3.258, 7.91, 18.27], [5.528, 7.875, 23.622], [0.333, 2.032, 13.638], [8.109, 4.389, 16.147], [1.656, 4.384, 19.747], [0.275, 4.371, 23.614], [9.406, 7.871, 22.14], [6.919, 0.964, 19.784], [9.65, 7.948, 19.943], [9.629, 2.686, 18.133], [3.117, 0.872, 18.422], [8.363, 0.942, 18.307], [6.824, 9.617, 23.247], [7.27, 9.701, 18.081], [3.042, 2.622, 21.861], [5.57, 9.616, 21.664], [9.405, 4.371, 22.139], [0.276, 0.87, 23.614], [9.791, 9.469, 17.737], [8.292, 9.62, 21.853], [4.425, 4.294, 20.013], [7.123, 2.634, 17.831], [4.154, 7.874, 22.152], [6.002, 6.024, 14.35], [7.972, 7.869, 23.67], [2.717, 4.371, 23.674], [4.444, 7.933, 20.005], [5.529, 4.373, 23.622], [3.412, 7.5, 16.228], [7.969, 4.371, 23.666], [1.567, 9.62, 23.247], [9.573, 6.141, 18.079], [0.275, 7.871, 23.614], [1.701, 0.788, 19.833], [6.956, 4.348, 19.738], [5.784, 6.085, 19.568], [1.918, 2.528, 18.008], [0.559, 2.62, 19.534], [0.318, 6.115, 21.658], [6.921, 7.818, 19.709], [1.568, 6.118, 23.246], [6.824, 6.121, 23.247], [1.703, 7.882, 19.641], [4.401, 0.877, 20.023], [1.837, 6.053, 17.885], [9.405, 0.872, 22.141], [3.04, 9.623, 21.861], [2.716, 0.871, 23.676], [3.041, 6.122, 21.86], [0.315, 2.619, 21.659], [7.971, 0.869, 23.669], [4.156, 0.872, 22.153], [9.678, 0.756, 19.906], [8.27, 7.84, 18.232], [0.526, 9.577, 19.502], [5.815, 9.649, 19.555], [4.156, 4.373, 22.15], [9.669, 4.414, 20.002], [3.14, 4.284, 18.324], [7.071, 6.037, 17.824], [0.317, 9.616, 21.659], [8.288, 2.62, 21.853], [1.569, 2.62, 23.246], [2.714, 7.871, 23.675], [0.508, 6.132, 19.516], [3.463, 2.089, 13.867], [3.207, 4.591, 16.309], [7.469, 2.65, 15.87], [0.52, 9.275, 16.196], [8.364, 1.022, 16.253], [5.811, 1.907, 12.411], [4.328, 6.104, 18.265], [1.715, 5.538, 14.369], [6.784, 0.205, 14.198], [7.312, 6.175, 15.701], [2.237, 6.228, 16.023], [1.848, 1.076, 13.788], [4.393, 2.541, 18.052], [5.878, 2.83, 15.308], [4.39, 9.672, 18.095], [7.747, 9.772, 15.537], [8.69, 6.486, 14.617], [5.252, 5.953, 12.713], [10.276, 9.575, 11.899], [0.804, 7.605, 16.075], [1.592, 10.427, 15.102], [4.184, 3.65, 15.026]]}, "run_times": ["melt and quench of 2 cells with the learned potential PET-MAD, 64 runs (166 atoms): 2,293 to 5,733 s each on 4 vCPUs (AMD EPYC, Intel Xeon).", "r²SCAN relaxation, 127 runs (166 atoms): 90 to 1,188 s each on 16 vCPUs (AMD EPYC, Intel Xeon).", "HSE06 single point, 4 runs (166 atoms): 429 to 590 s each on 16 vCPUs (AMD EPYC)."]}